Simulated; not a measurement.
{"formula": "InSiS3", "space_group": "P-31m", "property": "Raman spectrum", "method": {"name": "harmonic modes at Γ, from force constants by displacements in r²SCAN+rVV10, and Born charges and Raman tensors by perturbation theory in r²SCAN, with Placzek's formula for a powder's areas at 532 nm and 300 K, off resonance", "program": "The DFT code, with our own scripts for the modes, their symmetries and their areas", "known_error": "In our tests on 40 insulators, half of 110 measured Raman lines were met within 1.4%, and nine in ten within 7%; the line of largest area was the one that is measured strongest in 8 of 10 crystals (whose spectra we took from memory), and no efficiency was set against a measured one."}, "notes": ["Strongest means of largest area. Widths aren't calculated, and a narrow line may stand taller.", "Only a few kinds of bond are examined in naming a mode's motion, so it may also stretch others.", "The remaining notes are on the crystal's structure and ground state.", "The gap in r²SCAN+rVV10 is typically 20 to 30% too narrow, by our tests."], "caution": "Some of these results are doubtful; see the notes after them.", "values": {"lines_allowed_by_symmetry": 8, "strongest_line_cm-1": 263, "strongest_line_percent_of_area": 77, "strongest_line_efficiency_1e-9_per_cm_per_sr": 3100, "total_efficiency_1e-9_per_cm_per_sr": 4100, "lines": [{"frequency_cm-1": 110, "symmetry": "Eg", "area_percent_of_strongest": 4, "kinetic_energy_and_motion": "In 68%, S 28%"}, {"frequency_cm-1": 154, "symmetry": "Eg", "area_percent_of_strongest": 9, "kinetic_energy_and_motion": "S 66%, In 24%"}, {"frequency_cm-1": 220, "symmetry": "Eg", "area_percent_of_strongest": "<1", "kinetic_energy_and_motion": "S 79%, Si 15%; bends Si₂S₆ groups"}, {"frequency_cm-1": 263, "symmetry": "A1g", "area_percent_of_strongest": 100, "kinetic_energy_and_motion": "S 98%; bends Si₂S₆ groups"}, {"frequency_cm-1": 269, "symmetry": "Eg", "area_percent_of_strongest": 4, "kinetic_energy_and_motion": "S 88%; bends Si₂S₆ groups"}, {"frequency_cm-1": 360, "symmetry": "A1g", "area_percent_of_strongest": 2, "kinetic_energy_and_motion": "S 93%; stretches Si–S symmetrically"}, {"frequency_cm-1": 508, "symmetry": "Eg", "area_percent_of_strongest": "<1", "kinetic_energy_and_motion": "Si 62%, S 38%; stretches Si–S antisymmetrically"}, {"frequency_cm-1": 589, "symmetry": "A1g", "area_percent_of_strongest": 10, "kinetic_energy_and_motion": "Si 91%; stretches Si–Si"}], "optical_modes_by_where_symmetry_allows_them": {"Raman": "3A1g + 5Eg", "infrared": "3A2u + 4Eu", "neither Raman nor infrared": "A1u + 2A2g"}, "mean_electronic_permittivity": 6.25}, "structure": {"cell": {"a": 6.209, "c": 6.546}, "sites": [["In", "2c", "1/3", "2/3", 0], ["Si", "2e", 0, 0, 0.1721], ["S", "6k", 0.3324, 0, 0.2568]], "relaxed_in": "r²SCAN+rVV10", "starting_structure": "a calculated one from the Alexandria database"}, "ground_state": {"method": "r²SCAN+rVV10", "program": "dft", "energy_above_hull_meV_per_atom": 0, "magnetic_order": "none"}, "notes_on_the_results": {"notes": ["In the vibration at 263 cm⁻¹, with the largest move of an atom taken as 0.1 Å, the first-order changes of length include +0.05 Å for Si–Si (2.25 Å long) and +0.07 Å for In–S (2.67 Å long).", "With a least direct gap of only 2.38 eV in r²SCAN+rVV10, the Raman strengths are rough, and in our test a gap of 1.2 eV gave ZnO the wrong strongest line. They grow fast as a gap narrows, so any error in the gap shows in them, and a laser of 2.33 eV that is near the real gap, or above it, gives other strengths, by resonance.", "A separate calculation of its harmonic spectrum, by frozen waves, found no imaginary mode at its own wavevectors."]}, "run_times": {"this_property": ["r²SCAN+rVV10 finite-difference Γ-point phonons with their ground state (10 atoms, 81 k-points): 23 s on 16 vCPUs (AMD EPYC).", "r²SCAN DFPT permittivity and Born charges with their ground state (10 atoms, 81 k-points, further k-points of its own for the field's response): 2.6 min on 4 vCPUs (AMD EPYC 7R43).", "r²SCAN DFPT Raman tensors and χ⁽²⁾ with their ground state (10 atoms, 4×4×4 k-mesh, 180-point k-mesh for the density and further k-points of its own for the field's response): 65 s on 16 vCPUs (AMD EPYC).", "Together these used 34 vCPU-minutes."]}}